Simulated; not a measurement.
{"formula": "TiBe12", "space_group": "I4/mmm", "property": "relaxed structure and ground state", "method": {"name": "r²SCAN", "program": "dft", "in_general": "The crystal is relaxed with density functional theory in a plane-wave PAW code, using r²SCAN, a meta-GGA functional, with spin. DFT starts from a learned potential's guess (PET-MAD or PET-OMat) where that lies near the starting structure, and from the starting structure too where the guess goes far. A few collinear magnetic orders are tried wherever a moment survives, and the relaxation keeps the starting symmetry unless such an order lowers it. All this is at 0 K, for perfectly ordered crystals, without zero-point energy, spin–orbit coupling, a Hubbard U or long-range dispersion forces."}, "values": {"volume_Å3_per_atom": 8.56, "density_g_per_cm3": 2.33, "formation_energy_eV_per_atom": -0.156, "cohesive_energy_eV_per_atom": 4.02, "band_gap_eV": 0.0, "magnetic_order": "none"}, "structure": {"cell": {"a": 7.321, "c": 4.151}, "sites": [["Ti", "2a", 0, 0, 0], ["Be", "8f", 0.25, 0.25, 0.25], ["Be", "8i", 0.3512, 0, 0], ["Be", "8j", 0.2829, 0.5, 0]], "relaxed_in": "r²SCAN", "starting_structure": "a calculated one from the Materials Project", "before_relaxation": {"space_group": "I4/mmm", "cell": {"a": 7.325, "c": 4.164}, "sites": [["Ti", "2a", 0, 0, 0], ["Be", "8f", 0.25, 0.25, 0.25], ["Be", "8i", 0.3508, 0, 0], ["Be", "8j", 0.2829, 0.5, 0]]}}, "notes_on_the_results": {"notes": ["Relaxed TiBe₁₂: space group I4/mmm, 13 atoms in the primitive cell, 8.56 Å³ per atom, 2.33 g/cm³", "Neighbours: Ti has 20 Be (4 at 2.57, 8 at 2.61 and 8 at 2.79 Å). Be1 has 10 Be (2 at 2.08, 4 at 2.12 and 4 at 2.23 Å) and 2 Ti at 2.79 Å [icosahedron]. Be2 has 13 Be at 2.18 to 2.59 Å and 1 Ti at 2.57 Å. Be3 has 10 Be at 2.12 to 2.34 Å and 2 Ti at 2.61 Å [distorted icosahedron].", "Formation energy: −0.156 eV per atom, from ω-Ti (space group P6/mmm, lower in r²SCAN than its usual form) and hcp Be (space group P6_3/mmc).", "Magnetism: no moments. No lower state came from starting with parallel or opposed spins.", "Band gap (r²SCAN): none, so it is a metal. The density of states at the Fermi level, averaged over about 0.1 eV, is 0.22 per eV per atom."]}, "run_times": {"this_calculation": ["r²SCAN single point, 6 runs (13 atoms): from 6 s (320 k-points, light settings) to 12 s (320 k-points, spin-polarised, light settings) on 4 vCPUs (AMD EPYC), summing to 56 s.", "r²SCAN single point, 3 runs (26 atoms, spin-polarised, light settings): from 5 s (160 k-points) to 10 s (180 k-points) on 16 vCPUs (AMD EPYC), summing to 22 s.", "r²SCAN relaxation, 2 runs (13 atoms, 6 steps): 6 s (360 k-points) and 8 s (768 k-points) on 16 vCPUs (AMD EPYC).", "r²SCAN single point with band energies (13 atoms, 384 k-points, bands at 195 k-points): 10 s on 16 vCPUs (AMD EPYC).", "Together these used 16 vCPU-minutes."]}}